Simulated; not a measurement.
{"formula": "B4C", "space_group": "Cm", "property": "a dopant's or impurity's charge states, levels and formation energy", "of": {"defect": "interstitial Al"}, "series": ["Guests between the atoms in B4C (Cm)", "Al between the atoms in different crystals"], "results": {"r²SCAN": {"method": {"name": "r²SCAN supercell at one k-point, searched from several starting structures in PBEsol, with more supplied afterwards, corrected for its size, and set against HSE06's band edges, with the energies of the states that are stable or nearly so from a larger supercell of 315 atoms", "program": "VASP 6.6.1 for the supercells and the alignment of the band edges, and our DFT code for the host's permittivities, gap in HSE06 and competing phases, with our own scripts for the search, the relaxations and the size correction", "known_error": "As it's run here, against 10 measured levels of interstitials (all in Si or Ge), this method was 0.08 eV off on average, or 7% of the gap (18% at worst), where guessing mid-gap is 27% off. Any that it didn't find in the gap (2) count as at its edge. That passed our mark. The tests of the method as it's run here weren't blind: the calculation, and our rules for which values count, were refined after results on those cases had been seen, though nothing was fitted to them. Formation energies were checked only for 8 interstitial 3d metals in Si, and were 0.43 eV (16%) from measured ones on average, and mostly too low.", "formation_energies": "They are VASP's, all lowered by 0.10 eV, which is our DFT code's difference from it on single points at a charge of −1, each with its own elements. That is because VASP's PAW files here are lighter."}, "values": {"host_band_gap_in_HSE06_eV": 3.8, "stable_charges": [3, 2, 1, -1, -2], "transition_levels": [{"charges": "+3/+2", "above_valence_band_eV": 1.68, "below_conduction_band_eV": 2.12}, {"charges": "+2/+1", "above_valence_band_eV": 1.7, "below_conduction_band_eV": 2.09}, {"charges": "+1/-1", "above_valence_band_eV": 1.76, "below_conduction_band_eV": 2.03}, {"charges": "-1/-2", "above_valence_band_eV": 3.31, "below_conduction_band_eV": 0.49}], "formation_energy_with_fermi_level_at_valence_band_top_eV": {"+3": 0.54, "+2": 2.21, "+1": 3.92, "0": 5.97, "-1": 7.45, "-2": 10.76, "-3": 14.64}, "formation_energy_with_fermi_level_in_mid_gap_eV": 5.55, "growth_for_these_energies": {"favours_the_defect": "most", "chemical_potentials_from_elements_at_0_K_eV": {"Al": -0.17}, "in_equilibrium_with": ["solid AlB₁₂C₂ (structure by analogy)", "solid Al₃BC from our own calculations"]}, "unpaired_electrons": {"+3": 0, "+2": 1, "+1": 0, "-1": 0, "-2": 1}, "capture_of_a_carrier": {"charge_before": 0, "captures": "hole", "zero_phonon_line_eV": 2.05, "relaxation_energy_eV": 1.84, "mean_phonon_energy_meV": null, "huang_rhys_factor": null, "classical_barrier_to_nonradiative_capture_eV": null, "emission_peak_if_radiative_eV": null, "emission_width_at_300_K_eV": null}}, "bader_charges": {"method": "Bader's partition of r²SCAN's density in our DFT code, on VASP's structures and spins, in units of e. They are usually much smaller than formal charges.", "by_the_cell's_charge": {"+3": {"guest": 2.49, "nearest_neighbours": [{"element": "B", "count": 8, "mean_charge": 0.17, "in_the_perfect_crystal": 0.55}, {"element": "C", "count": 2, "mean_charge": -2.64, "in_the_perfect_crystal": -2.64}]}, "+2": {"guest": 2.49, "nearest_neighbours": [{"element": "B", "count": 8, "mean_charge": 0.15, "in_the_perfect_crystal": 0.55}, {"element": "C", "count": 2, "mean_charge": -2.67, "in_the_perfect_crystal": -2.64}]}, "+1": {"guest": 2.48, "nearest_neighbours": [{"element": "B", "count": 7, "mean_charge": 0.02, "in_the_perfect_crystal": 0.44}, {"element": "C", "count": 3, "mean_charge": -2.64, "in_the_perfect_crystal": -2.45}]}, "−1": {"guest": 2.43, "nearest_neighbours": [{"element": "B", "count": 4, "mean_charge": 0.07, "in_the_perfect_crystal": 0.81}, {"element": "C", "count": 2, "mean_charge": -2.65, "in_the_perfect_crystal": -2.64}]}, "−2": {"guest": 2.42, "nearest_neighbours": [{"element": "B", "count": 3, "mean_charge": 0.14, "in_the_perfect_crystal": 1.05}, {"element": "C", "count": 2, "mean_charge": -2.66, "in_the_perfect_crystal": -2.64}]}}}, "second_code": {"method": "Our DFT code repeated the stable states in r²SCAN as single points on VASP's structures and spins, with its own PAW files and its own energies of the elements. It then searched each for a lower electronic state, with the spin free and the atoms held. The structures, the band edges, any change in a larger supercell and any hydrogen-like estimate are taken from the first calculation, so those aren't checked.", "levels_above_valence_band": {"(+3/+2)": {"VASP_eV": 1.68, "dft_eV": 1.71, "difference_as_percent_of_the_gap": 0.9}, "(+2/+1)": {"VASP_eV": 1.7, "dft_eV": 1.7, "difference_as_percent_of_the_gap": -0.1}, "(+1/−1)": {"VASP_eV": 1.76, "dft_eV": 1.72, "difference_as_percent_of_the_gap": -1.1}, "(−1/−2)": {"VASP_eV": 3.31, "dft_eV": 3.28, "difference_as_percent_of_the_gap": -0.7}}, "formation_energy_from_the_elements_in_mid_gap": {"VASP_eV": 5.48, "dft_eV": 5.38, "difference_as_percent": -1.8}, "search_by_charge": {"+3": "It found no state more than 0.05 eV lower.", "+2": "It found no state more than 0.05 eV lower.", "+1": "It found no state more than 0.05 eV lower.", "−1": "It found no state more than 0.05 eV lower.", "−2": "It found no state more than 0.05 eV lower."}}, "g0w0": {"method": "Our DFT code ran G₀W₀ from r²SCAN, without spin–orbit coupling, on the host's own cell, with a k-mesh of 4×4×4, and on the defect's closed shells, with the supercell's 120 sites and one k-point. A closed shell's quasiparticle gives the level with the atoms held, and our own code corrects that for the cell's size, taking its charge as a point. VASP's energy of the relaxation that follows is added where an electron leaves, and subtracted where one arrives. A level that takes several electrons at once is the mean of its steps. These levels weren't converged in the cell's size or checked against measurements, and a d or f level can depend strongly on the functional from which G₀W₀ starts.", "host's_gap_eV": 4.06, "levels": {"(+3/+2)": {"r²SCAN's_level_as_percent_of_HSE06's_gap": 44, "G₀W₀'s_level_above_its_valence_band_eV": 1.53, "as_percent_of_its_gap": 38, "steps": [{"from_charge": 3, "to_charge": 2, "G₀W₀'s_level_with_the_atoms_held_eV": 1.82, "r²SCAN's_relaxation_energy_eV": 0.27, "change_in_a_larger_supercell_eV": -0.02}]}, "(+2/+1)": {"r²SCAN's_level_as_percent_of_HSE06's_gap": 45, "G₀W₀'s_level_above_its_valence_band_eV": 1.54, "as_percent_of_its_gap": 38, "steps": [{"from_charge": 1, "to_charge": 2, "G₀W₀'s_level_with_the_atoms_held_eV": -0.1, "r²SCAN's_relaxation_energy_eV": 1.63, "change_in_a_larger_supercell_eV": 0.01}]}, "(+1/−1)": {"r²SCAN's_level_as_percent_of_HSE06's_gap": 46, "G₀W₀'s_level_above_its_valence_band_eV": 1.78, "as_percent_of_its_gap": 44, "steps": [{"from_charge": 1, "to_charge": 0, "G₀W₀'s_level_with_the_atoms_held_eV": 2.96, "r²SCAN's_relaxation_energy_eV": 0.67, "change_in_a_larger_supercell_eV": -0.2}, {"from_charge": -1, "to_charge": 0, "G₀W₀'s_level_with_the_atoms_held_eV": 1.28, "r²SCAN's_relaxation_energy_eV": 0.16, "change_in_a_larger_supercell_eV": 0.03}]}, "(−1/−2)": {"r²SCAN's_level_as_percent_of_HSE06's_gap": 87, "G₀W₀'s_level_above_its_valence_band_eV": 3.47, "as_percent_of_its_gap": 85, "steps": [{"from_charge": -1, "to_charge": -2, "G₀W₀'s_level_with_the_atoms_held_eV": 3.54, "change_in_a_larger_supercell_eV": 0.14}]}}}}, "HSE06": {"method": {"name": "HSE06 supercell at one k-point, with the atoms relaxed from where r²SCAN left them after a search in PBEsol, and from the structures that were supplied afterwards, and corrected for its size, with r²SCAN's changes of energy in a larger supercell of 315 atoms", "program": "Our DFT code, after the semilocal runs in VASP 6.6.1, with our own scripts for the search, the relaxations and the size correction", "known_error": "As it's run here, against 9 measured levels of interstitials (all in Si or Ge), this method was 0.13 eV off on average, or 12% of the gap (28% at worst), where guessing mid-gap is 26% off. Any that it didn't find in the gap (2) count as at its edge. That missed our pass mark, since it lacked over a fifth of the levels. It gave no value for 1 more. The tests of the method as it's run here weren't blind: the calculation, and our rules for which values count, were refined after results on those cases had been seen, though nothing was fitted to them."}, "values": {"host_band_gap_eV": 3.81, "stable_charges": [3, 1, -1, -2, -3], "further_charges_may_be_stable": true, "transition_levels": [{"charges": "+3/+1", "above_valence_band_eV": 1.65, "below_conduction_band_eV": 2.16}, {"charges": "+1/-1", "above_valence_band_eV": 1.68, "below_conduction_band_eV": 2.13}, {"charges": "-1/-2", "above_valence_band_eV": 3.27, "below_conduction_band_eV": 0.53}, {"charges": "-2/-3", "above_valence_band_eV": 3.79, "below_conduction_band_eV": 0.02}]}}, "DD-RSH-CAM": {"method": {"name": "DD-RSH-CAM supercell at one k-point, with the atoms relaxed from where r²SCAN left them after a search in PBEsol, and from the structures that were supplied afterwards, and corrected for its size, with r²SCAN's changes of energy in a larger supercell of 315 atoms", "program": "Our DFT code, after the semilocal runs in VASP 6.6.1, with our own scripts for the search, the relaxations and the size correction", "known_error": "As it's run here, against 9 measured levels of interstitials (all in Si or Ge), this method was 0.23 eV off on average, or 20% of the gap (54% at worst), and mostly too high, where guessing mid-gap is 26% off. Any that it didn't find in the gap (2) count as at its edge. That missed our pass mark, since it lacked over a fifth of the levels. It gave no value for 1 more. The tests of the method as it's run here weren't blind: the calculation, and our rules for which values count, were refined after results on those cases had been seen, though nothing was fitted to them."}, "values": {"host_band_gap_eV": 4.02, "stable_charges": [3, 1, -1, -2, -3], "further_charges_may_be_stable": true, "transition_levels": [{"charges": "+3/+1", "above_valence_band_eV": 1.75, "below_conduction_band_eV": 2.27}, {"charges": "+1/-1", "above_valence_band_eV": 1.78, "below_conduction_band_eV": 2.24}, {"charges": "-1/-2", "above_valence_band_eV": 3.37, "below_conduction_band_eV": 0.64}, {"charges": "-2/-3", "above_valence_band_eV": 3.88, "below_conduction_band_eV": 0.13}]}}}, "formation_energy_from_the_elements_in_mid_gap": {"about": "The guest comes from its element at 0 K, and any atom that it replaces returns to its own, so no compound limits their chemical potentials. The Fermi level is in the middle of HSE06's gap, and each method has its own lowest charge there. The elements have r²SCAN's structures and magnetic orders in each method, but for weak moments and moves worth under 0.05 eV, and any change that r²SCAN found in a larger supercell is added in each. Unless it's noted otherwise, the r²SCAN and rev-vdW-DF2 values are VASP's, shifted by our DFT code's difference from it on single points in r²SCAN. The HSE06 value comes from the same code and supercells as its levels, with no dispersion forces. The rev-vdW-DF2 value comes from single points in VASP on r²SCAN's structures and spins, at each charge within 0.5 eV of the lowest in r²SCAN. HSE06's and rev-vdW-DF2's formation energies haven't been checked against measurements.", "r²SCAN": {"program": "VASP, shifted towards our DFT code", "charge": -1, "energy_eV": 5.38}, "HSE06": {"program": "our DFT code", "charge": -1, "energy_eV": 5.3, "by_charge_with_fermi_level_at_valence_band_top_eV": {"+3": 0.55, "+1": 3.85, "−1": 7.21, "−2": 10.48, "−3": 14.27}}, "rev-vdW-DF2": {"program": "VASP, shifted towards our DFT code", "charge": -1, "energy_eV": 5.01}, "agreement": {"on_the_sign": "they agree", "spread_eV": 0.37, "spread_as_percent_of_the_mean_size": 7}}, "explaining_quantities": {"about": "These are for the first supercell, and the charges that came out stable, except those whose energy is only an estimate. Each functional relaxes from the last one's structure, and stops once it's predicted to gain under 8 meV more (16 in r²SCAN, after its first step), so distances may be a few hundredths of an Å off its own minimum, or still the last one's. One k-point can split bonds that should be equal, by as much as 6% for a soft centre in a narrow gap, and so a splitting of that size doesn't show a real distortion. A guest's move off its site may be false too. Orbitals are Kohn–Sham ones at the supercell's one k-point, which misses the band edges, and count from that functional's own valence-band top with no correction for the cell's charge, so they aren't transition levels. The nearest atoms needn't all be bonded.", "host_band_edges_on_r²SCAN's_structure_with_the_mean_potentials_aligned": {"r²SCAN": {"valence_band_top_eV": 0.0, "conduction_band_bottom_eV": 3.24}, "HSE06": {"valence_band_top_eV": -0.43, "conduction_band_bottom_eV": 3.37}}, "host_static_permittivity_in_r²SCAN_principal_values": [7.3, 8.0, 8.2], "r²SCAN": {"moments_and_shares": "within VASP's atomic spheres", "by_charge": {"+3": {"nearest_atoms_Å": {"C": [1.88, 2.01], "B": [2.06, 2.06, 2.09, 2.12, 2.13, 2.13, 2.16]}, "largest_move_of_a_host_atom_Å": 0.91, "the_cell's_moment_μB": 0, "highest_filled_orbital": {"eV": -0.48, "percent_on_the_guest": 0}, "lowest_empty_orbital": {"eV": 2.42, "percent_on_the_guest": 0}}, "+2": {"nearest_atoms_Å": {"C": [1.89, 2.02], "B": [2.05, 2.05, 2.08, 2.12, 2.12, 2.13, 2.13]}, "largest_move_of_a_host_atom_Å": 0.8, "the_cell's_moment_μB": 1, "moment_on_the_guest_μB": 0.0, "highest_filled_orbital": {"eV": 2.01, "percent_on_the_guest": 1}, "lowest_empty_orbital": {"eV": 2.93, "percent_on_the_guest": 1}}, "+1": {"nearest_atoms_Å": {"B": [1.91, 2.05, 2.15, 2.23, 2.27, 2.28, 2.39], "C": [2.04, 2.1, 2.29]}, "largest_move_of_a_host_atom_Å": 0.78, "the_cell's_moment_μB": 0, "highest_filled_orbital": {"eV": 0.37, "percent_on_the_guest": 1}, "lowest_empty_orbital": {"eV": 2.62, "percent_on_the_guest": 2}}, "-1": {"nearest_atoms_Å": {"C": [1.83, 1.84], "B": [2.12, 2.19, 2.22, 2.23, 2.24]}, "largest_move_of_a_host_atom_Å": 2.47, "the_cell's_moment_μB": 0, "highest_filled_orbital": {"eV": 0.75, "percent_on_the_guest": 7}, "lowest_empty_orbital": {"eV": 2.3, "percent_on_the_guest": 1}}, "-2": {"nearest_atoms_Å": {"C": [1.83, 1.84], "B": [2.1, 2.12, 2.21, 2.25, 2.26, 2.27]}, "largest_move_of_a_host_atom_Å": 2.46, "the_cell's_moment_μB": 1, "moment_on_the_guest_μB": 0.0, "highest_filled_orbital": {"eV": 2.04, "percent_on_the_guest": 1}, "lowest_empty_orbital": {"eV": 2.48, "percent_on_the_guest": 1}}}}, "HSE06": {"moments_and_shares": "Hirshfeld's and Voronoi's, in our DFT code", "by_charge": {"+3": {"nearest_atoms_Å": {"C": [1.87, 2.01], "B": [2.07, 2.07, 2.1, 2.13, 2.13, 2.16]}, "largest_move_of_a_host_atom_Å": 0.92, "the_cell's_moment_μB": 0, "highest_filled_orbital": {"eV": -0.54, "percent_on_the_guest": 0}, "lowest_empty_orbital": {"eV": 3.06, "percent_on_the_guest": 1}}, "+1": {"nearest_atoms_Å": {"B": [1.93, 2.06, 2.15, 2.24, 2.25, 2.28, 2.39], "C": [2.04, 2.09, 2.3]}, "largest_move_of_a_host_atom_Å": 0.79, "the_cell's_moment_μB": 0, "highest_filled_orbital": {"eV": 0.34, "percent_on_the_guest": 3}, "lowest_empty_orbital": {"eV": 3.23, "percent_on_the_guest": 3}}, "-1": {"nearest_atoms_Å": {"C": [1.82, 1.83], "B": [2.13, 2.21, 2.24, 2.25, 2.25]}, "largest_move_of_a_host_atom_Å": 2.48, "the_cell's_moment_μB": 0, "highest_filled_orbital": {"eV": 0.73, "percent_on_the_guest": 6}, "lowest_empty_orbital": {"eV": 2.92, "percent_on_the_guest": 2}}, "-2": {"nearest_atoms_Å": {"C": [1.82, 1.83], "B": [2.13, 2.23]}, "largest_move_of_a_host_atom_Å": 2.46, "the_cell's_moment_μB": 1, "moment_on_the_guest_μB": 0.02, "highest_filled_orbital": {"eV": 2.2, "percent_on_the_guest": 2}, "lowest_empty_orbital": {"eV": 3.05, "percent_on_the_guest": 2}}, "-3": {"nearest_atoms_Å": {"C": [1.81, 1.84], "B": [2.06, 2.14, 2.21, 2.23]}, "largest_move_of_a_host_atom_Å": 2.47, "the_cell's_moment_μB": 0, "highest_filled_orbital": {"eV": 2.37, "percent_on_the_guest": 2}, "lowest_empty_orbital": {"eV": 3.9, "percent_on_the_guest": 2}}}}, "DD-RSH-CAM": {"moments_and_shares": "Hirshfeld's and Voronoi's, in our DFT code", "by_charge": {"+3": {"nearest_atoms_Å": {"C": [1.87, 2.01], "B": [2.07, 2.07, 2.1, 2.13, 2.14, 2.16]}, "largest_move_of_a_host_atom_Å": 0.92, "the_cell's_moment_μB": 0, "highest_filled_orbital": {"eV": -0.54, "percent_on_the_guest": 0}, "lowest_empty_orbital": {"eV": 3.26, "percent_on_the_guest": 1}}, "+1": {"nearest_atoms_Å": {"B": [1.93, 2.06, 2.15, 2.23, 2.26, 2.28, 2.39], "C": [2.04, 2.09, 2.3]}, "largest_move_of_a_host_atom_Å": 0.79, "the_cell's_moment_μB": 0, "highest_filled_orbital": {"eV": 0.33, "percent_on_the_guest": 3}, "lowest_empty_orbital": {"eV": 3.43, "percent_on_the_guest": 3}}, "-1": {"nearest_atoms_Å": {"C": [1.83, 1.83], "B": [2.13, 2.2, 2.24, 2.25, 2.25]}, "largest_move_of_a_host_atom_Å": 2.48, "the_cell's_moment_μB": 0, "highest_filled_orbital": {"eV": 0.71, "percent_on_the_guest": 6}, "lowest_empty_orbital": {"eV": 3.14, "percent_on_the_guest": 2}}, "-2": {"nearest_atoms_Å": {"C": [1.82, 1.83], "B": [2.13, 2.22, 2.27, 2.27]}, "largest_move_of_a_host_atom_Å": 2.46, "the_cell's_moment_μB": 1, "moment_on_the_guest_μB": 0.02, "highest_filled_orbital": {"percent_on_the_guest": 2}, "lowest_empty_orbital": {"eV": 3.26, "percent_on_the_guest": 2}}, "-3": {"nearest_atoms_Å": {"C": [1.81, 1.84], "B": [2.06, 2.14, 2.21, 2.23]}, "largest_move_of_a_host_atom_Å": 2.47, "the_cell's_moment_μB": 0, "highest_filled_orbital": {"eV": 2.33, "percent_on_the_guest": 2}, "lowest_empty_orbital": {"eV": 4.11, "percent_on_the_guest": 2}}}}}, "structure": {"host": {"relaxed_in": "r²SCAN", "relaxed_by": "our DFT code", "cell": {"a": 8.752, "b": 5.594, "c": 5.045, "beta": 118.81}, "sites": [["B", "2a", 0, 0, 0], ["B", "2a", 0.1853, 0, 0.6569], ["B", "2a", 0.3835, 0, 0.6313], ["B", "2a", 0.694, 0, 0.8085], ["B", "4b", 0.0249, 0.1624, 0.324], ["B", "4b", 0.1327, 0.2567, 0.1186], ["B", "4b", 0.251, 0.2543, 0.5142], ["B", "4b", 0.3567, 0.1609, 0.3041], ["C", "2a", 0.1965, 0, 0.9944], ["C", "2a", 0.5729, 0, 0.9234], ["C", "2a", 0.8176, 0, 0.701]], "starting_structure": "a calculated one from the Alexandria database"}, "defect_in_r²SCAN": {"supercell_vectors_Å": [[-4.862, 0.0, 8.841], [-8.752, -5.594, 0.0], [8.752, -5.594, 0.0]], "the_16_nearest_atoms_from_the_guest_by_charge_Å": {"+3": [["C", 1.69, 0.0, 0.81], ["C", -0.95, 0.0, 1.78], ["B", -1.51, -0.92, -1.05], ["B", -1.51, 0.92, -1.05], ["B", -2.04, 0.0, 0.48], ["B", 1.58, -1.41, -0.05], ["B", 1.58, 1.41, -0.05], ["B", 0.01, -1.92, -0.93], ["B", 0.01, 1.92, -0.92], ["B", 0.66, 0.0, 2.05], ["B", 1.47, -1.37, -1.84], ["B", 1.47, 1.37, -1.84], ["B", 0.59, 2.82, 0.57], ["B", 0.59, -2.82, 0.57], ["C", 1.39, 0.0, -2.68], ["B", -1.04, -1.37, 2.6]], "+2": [["C", 1.68, 0.0, 0.86], ["C", -1.03, 0.0, 1.74], ["B", -1.51, 0.92, -1.05], ["B", -1.51, -0.93, -1.04], ["B", 0.52, 0.01, 2.01], ["B", -2.06, 0.0, 0.47], ["B", 1.59, -1.4, -0.02], ["B", 1.59, 1.4, -0.02], ["B", 0.03, -1.93, -0.91], ["B", 0.03, 1.93, -0.9], ["B", 1.49, -1.37, -1.81], ["B", 1.5, 1.37, -1.81], ["B", 0.61, -2.82, 0.59], ["B", 0.61, 2.82, 0.59], ["C", 1.41, 0.0, -2.66], ["B", -1.0, 1.36, 2.61]], "+1": [["B", -0.86, -0.34, 1.68], ["C", -1.37, 1.49, -0.25], ["B", -0.75, 0.96, -1.65], ["C", 1.94, 0.77, -0.24], ["B", 0.66, -1.2, 1.66], ["B", 1.1, 0.84, -1.67], ["B", 0.19, -0.61, -2.13], ["B", -0.77, 1.63, 1.38], ["B", 2.09, -0.62, 0.66], ["C", 0.28, -1.94, -1.19], ["B", 1.2, -2.06, 0.12], ["B", -2.25, -0.76, 0.69], ["B", -1.1, -2.16, -0.79], ["B", 2.06, 2.17, 0.62], ["B", -3.03, 0.8, 0.03], ["B", 0.62, 2.67, 1.55]], "-1": [["C", 1.75, 0.53, -0.12], ["C", -1.37, 0.54, 1.1], ["B", 1.71, -0.76, -1.0], ["B", 0.04, -1.86, 1.14], ["B", 0.0, -1.32, -1.79], ["B", 0.69, -2.08, -0.39], ["B", -2.17, 0.52, -0.25], ["B", -1.14, -0.77, 1.9], ["B", -1.51, -0.37, -1.76], ["B", 1.47, 1.89, -0.84], ["B", -1.52, 1.42, -1.75], ["B", 2.4, 0.51, 1.27], ["B", -1.12, 1.84, 1.85], ["B", -0.08, 2.4, -1.66], ["B", 0.41, -1.27, 2.74], ["B", 1.46, -0.82, -2.7]], "-2": [["C", -1.38, 0.6, 1.03], ["C", 1.73, 0.58, -0.19], ["B", 0.01, -1.8, 1.08], ["B", 1.69, -0.72, -1.07], ["B", 0.67, -2.05, -0.45], ["B", 0.01, -1.28, -1.85], ["B", -2.16, 0.57, -0.32], ["B", -1.16, -0.75, 1.81], ["B", -1.51, -0.32, -1.83], ["B", 1.46, 1.93, -0.91], ["B", 2.4, 0.56, 1.2], ["B", -1.52, 1.47, -1.82], ["B", -1.13, 1.89, 1.79], ["B", 0.43, -1.25, 2.66], ["B", -0.08, 2.45, -1.73], ["B", -2.95, -0.89, -0.89]]}}}, "notes": {"on all the methods": ["Charges from +3 to −3 were calculated, in a supercell of 120 atoms whose images lie 10.1 Å apart. There, at one mean-value k-point, away from Γ, VASP relaxed 146 defect structures with PBEsol, and then, with r²SCAN, the best at each charge that the defect held. A relaxation stops, often at its first step in the second functional, once it is predicted to gain under 4 meV more in the first or 8 meV in the second (16 after its first step), and that gain is counted. One that runs out of steps may have up to 50 meV left. The size correction (after Kumagai and Oba) uses a static permittivity of 7.3 to 8.2 by axis. Of the structures in PBEsol, 84 began from random places, at charges of +3, +2, +1, 0, −1, −2 and −3. Where PBEsol left other forms near the best there, the lowest few were relaxed in r²SCAN too. Last, two in PBEsol began from the best structure of a nearby charge. That stage found no clearly lower state that is counted. Since the first supercell's size can decide between close structures, one more of them, at a charge of +3, was relaxed in r²SCAN in a larger one too. No clearly lower state came of that. After all that, four more structures were supplied, since other runs of ours suggested a lower state or a further stable charge. At 0, −1, −2 and −3 there were four that we had reached by relaxations, at this charge or others, from a structure that our searches by DFT had found for another guest in this crystal. Each was relaxed in r²SCAN in the first supercell and, if it was sound there, in the larger one, which decides. That lowered r²SCAN's own state by 0.62 eV at 0, 1.74 eV at −1, 1.75 eV at −2 and 1.89 eV at −3. Each form that we had reached so was also tried in PBEsol at any nearby charge where it seemed promising, and only the best were supplied.", "But for what was supplied, only its likeliest places and some random ones were calculated, so a lower one may have been missed.", "A guest that takes a host atom's site, and leaves that atom between the others, can count as this defect too, but the search often misses such forms. The values aren't compared with those of the two as separate defects, which may cost less.", "Only the nearest neighbours are listed, so longer bonds may be left out.", "Every value leaves out spin–orbit coupling, which in r²SCAN hardly changes the host's gap.", "The host was relaxed with its symmetry kept. On a coarser k-mesh that both codes took, VASP's gap with the supercell's PAW files differs from our DFT code's in HSE06 by −0.003 eV (−0.1%), and in DD-RSH-CAM by −0.001 eV (+0.0%).", "DD-RSH-CAM's share of exact exchange comes from the electronic permittivity in r²SCAN, and wasn't made self-consistent. Fitted to the screening in the random-phase approximation on r²SCAN's bands, its inverse range is 1.51 Å⁻¹.", "The search can still miss a lower structure. In 91 settled defects of a random sample, twelve further random starting structures at each charge that they held lowered the least energy at some Fermi level by over 0.1 eV in 11, in r²SCAN's first supercell. The median of those falls was 0.4 eV (17% of the gap), and the largest 1.9 eV. Counting unstable charges too, 27 of 424 states fell by over 0.1 eV. This record's values include no such further random structures.", "To scale any error here, 0.1 eV is 2.6% of this crystal's gap in HSE06. The tests and other runs of ours that the methods' notes cite mostly used earlier builds of the programs."], "on r²SCAN": ["Aligned by the mean electrostatic potential, HSE06's valence-band top lies 0.43 eV below r²SCAN's, and its conduction-band bottom 0.13 eV above r²SCAN's, whose gap is 3.24 eV with the supercell's settings. Unless it is said below, a deep level stays put while those edges move, so its depth changes by that edge's shift.", "With r²SCAN, VASP also relaxed the states that are stable or nearly so in a larger supercell, of 315 atoms whose images lie 13.3 Å apart, and corrected them likewise. That changed their energies by +0.01 eV at +3, −0.01 eV at +2, −0.01 eV at +1, −0.20 eV at 0, −0.18 eV at −1, −0.04 eV at −2 and +0.03 eV at −3. The results include those changes, while the structures and the relaxation that follows a capture are the first cell's. Any other charge takes the change of the nearest one that was repeated. Counting from the valence-band top, the first cell alone gave (+3/+2) at 1.70 eV; (+2/+1) at 1.70 eV; (+1/−1) at 1.85 eV; (−1/−2) at 3.17 eV. A still larger cell might move (−1/−2) and the formation energy by up to as much again, either way.", "The level (+1/−1) takes more than one electron at once (negative U), and there the charge 0 lies 0.29 eV higher.", "At a charge of +3, it has 2 C at 1.88 to 2.01 Å and 8 B at 2.06 to 2.16 Å, and one B atom has moved 0.9 Å away from it. At a charge of +2, with one unpaired electron and 48% of the atoms' spin on one B, it has 2 C at 1.89 to 2.02 Å and 8 B at 2.05 to 2.13 Å, and one B atom has moved 0.8 Å away from it. At a charge of +1, it has 7 B at 1.91 to 2.28 Å and 3 C at 2.04 to 2.29 Å, and one C atom has moved 0.8 Å off its site. At a charge of −1, it has 2 C at 1.83 Å and 4 B at 2.12 to 2.23 Å, and one B atom has moved 2.5 Å off its site. At a charge of −2, with one unpaired electron and 58% of the atoms' spin on one C and five B, it has 2 C at 1.83 Å and 3 B at 2.10 to 2.21 Å, and one B atom has moved 2.5 Å off its site.", "From its element at 0 K, whatever else that would form, it costs 0.17 eV less.", "At a charge of 0 the defect can capture a hole from the valence-band top, which frees 2.05 eV. The atoms then rearrange, by 15.2 amu^½ Å in mass-weighted distance, and give 1.84 eV to phonons, so the emission peaks at 0.21 eV. An atom moves by 1.5 Å or more, even to the nearest copy of the final structure. Any error in HSE06's gap passes into these energies. So this capture's relaxation may include a step from one well to another, which one pair of parabolas doesn't describe, and no phonon energy, Huang–Rhys factor, barrier or width is given. This capture is at the level (+1/0), 2.05 eV above the valence-band top and 1.74 eV below the conduction-band bottom. That isn't among the levels above, since the state at a charge of 0 misses being stable by 0.29 eV where it comes nearest. In that state, with one unpaired electron and 51% of the atoms' spin on two C, it has 2 C at 1.86 Å and 5 B at 2.09 to 2.19 Å, and one B atom has moved 2.5 Å off its site. By these energies so much of what the capture frees goes to phonons that it would hardly give light, so its peak is only for information. In our tests of an earlier version of this method in GaN, emission peaks were 0.15 to 0.9 eV too low, or 4 to 26% of its gap.", "The size correction reaches 2.8 eV in the first supercell, so the energy at a charge of +3 is less sure. The charge +2 is stable by only 0.01 eV, which is within this method's error, so it may not be stable at all. HSE06 often makes so wide a gap too narrow, by a few tenths of an eV or, in the widest, by over 2 eV, so levels may lie further from one edge or both than is given, and one just inside the true gap may be missed. The edges' error also passes into the formation energies of charged states, and of those with a shallow or localised carrier.", "The chemical potentials rest on energies at 0 K in r²SCAN, by our DFT code, of the elements, the host and any competing phases, each relaxed within its symmetry and searched for lower magnetic states in small cells. Those phases were picked from lists of known and predicted crystals by earlier calculations and learned potentials' estimates, so one may have been missed. Unmeasured cells that seem to be only the host with a little of the guest weren't counted.", "The potentials depend on a compound of which our lists have no measured structure. If it isn't really so stable, the defect would usually cost less."], "on HSE06": ["Our DFT code then relaxed the perfect cell and eleven of the defect's structures in HSE06, on the same lattice. The perfect cell's atoms hardly moved. The valence-band top and the gap of 3.81 eV are HSE06's by our DFT code for the crystal's own cell, whose atoms were relaxed likewise, but on a k-mesh and with its symmetry kept. That widened the gap by 0.01 eV.", "At each structure's end our DFT code searched for a lower electronic state, with the net spin free. The atoms were held in that search, so it can miss a state that is lower only once they have moved. For the states that count it found none more than 0.03 eV lower.", "Last, this hybrid relaxed the defect straight from each supplied structure. At 0, −1, −2 and −3 that gave the state that counts, whose gain on relaxing is from there.", "With r²SCAN, VASP also relaxed the states that are stable or nearly so in a larger supercell, of 315 atoms whose images lie 13.3 Å apart, and corrected them likewise. That changed their energies by +0.01 eV at +3, −0.01 eV at +2, −0.01 eV at +1, −0.20 eV at 0, −0.18 eV at −1, −0.04 eV at −2 and +0.03 eV at −3. HSE06 wasn't run in that cell, and its energies at those charges are given the same changes. A still larger cell might move a level by up to as much again, either way. Any other charge takes the change of the nearest one that was repeated.", "As the Fermi level rises through the gap, the defect's charge goes from +3 to +1, then −1, then −2, then −3. (+3/+1) lies 1.65 eV above the valence-band top and 2.16 eV below the conduction-band bottom. It takes more than one electron at once, but there the charge +2 lies 0.08 eV higher, so near that a negative U isn't shown. (+1/−1) lies 1.68 eV above the valence-band top and 2.13 eV below the conduction-band bottom. It takes more than one electron at once (negative U), and there the charge 0 lies 0.40 eV higher. (−1/−2) lies 3.27 eV above the valence-band top and 0.53 eV below the conduction-band bottom. (−2/−3) lies 3.79 eV above the valence-band top and 0.02 eV below the conduction-band bottom.", "Counting from the valence-band top, the study from r²SCAN's energies, in HSE06's gap of 3.80 eV on r²SCAN's structure, has (+3/+2) at 1.67 eV; (+2/+1) at 1.70 eV; (+1/−1) at 1.76 eV; (−1/−2) at 3.31 eV.", "At a charge of +3, it has 2 C at 1.87 to 2.01 Å and 8 B at 2.07 to 2.16 Å, and one B atom has moved 0.9 Å away from it. At a charge of +1, it has 7 B at 1.93 to 2.28 Å and 3 C at 2.04 to 2.30 Å, and one C atom has moved 0.8 Å off its site. At a charge of −1, it has 2 C at 1.83 Å and 2 B at 2.13 to 2.21 Å, and one B atom has moved 2.5 Å away from it. At a charge of −2, with one unpaired electron and 44% of the atoms' spin on one C and five B, it has 2 C at 1.82 Å and 2 B at 2.12 Å, and one B atom has moved 2.5 Å off its site. At a charge of −3, it has 2 C at 1.81 to 1.84 Å and 2 B at 2.06 to 2.14 Å, and one B atom has moved 2.5 Å off its site.", "The defect's own relaxation in HSE06 gained 0.01 eV at +3, 0.02 eV at +2, 0.01 eV at +1, 0.01 eV at 0, 0.01 eV at −1, 0.01 eV at −2 and 0.01 eV at −3.", "The following capture's numbers are only for information, and aren't settled, since one of its two states isn't counted as stable. At a charge of 0 the defect can capture a hole from the valence-band top, which frees 2.08 eV. An atom moves by 1.5 Å or more, even to the nearest copy of the final structure. Any error in HSE06's gap passes into these energies. So this capture's relaxation may include a step from one well to another, which one pair of parabolas doesn't describe, and no phonon energy, Huang–Rhys factor, barrier or width is given. This capture is at the level (+1/0), 2.08 eV above the valence-band top and 1.73 eV below the conduction-band bottom. That isn't among the levels above, since the state at a charge of 0 misses being stable by 0.40 eV where it comes nearest. In that state, with one unpaired electron and 48% of the atoms' spin on two C, it has 2 C at 1.86 Å and 5 B at 2.09 to 2.20 Å, and one B atom has moved 2.5 Å off its site.", "That near the conduction-band bottom, and at so high a charge, (−2/−3) may not lie in the gap at all, given the error of the correction for the cell's size.", "HSE06 often makes so wide a gap too narrow, by a few tenths of an eV or, in the widest, by over 2 eV, so levels may lie further from one edge or both than is given, and one just inside the true gap may be missed.", "At a charge of −1 it has pushed one B so far that it may have taken that atom's site, and left that atom as the interstitial. The two may then cost less apart."], "on DD-RSH-CAM": ["Our DFT code then relaxed the perfect cell and eleven of the defect's structures in DD-RSH-CAM, on the same lattice. The perfect cell's atoms hardly moved. The valence-band top and the gap of 4.02 eV are DD-RSH-CAM's by our DFT code for the crystal's own cell, whose atoms were relaxed likewise, but on a k-mesh and with its symmetry kept. That narrowed the gap by 0.01 eV. DD-RSH-CAM's share of exact exchange falls from 100% at short range to 15% at long range, which is the inverse of the crystal's electronic permittivity, and is half way between at 0.3 Å.", "At each structure's end our DFT code searched for a lower electronic state, with the net spin free. The atoms were held in that search, so it can miss a state that is lower only once they have moved. For the states that count it found none more than 0.03 eV lower.", "Last, this hybrid relaxed the defect straight from each supplied structure. At 0, −1, −2 and −3 that gave the state that counts, whose gain on relaxing is from there.", "With r²SCAN, VASP also relaxed the states that are stable or nearly so in a larger supercell, of 315 atoms whose images lie 13.3 Å apart, and corrected them likewise. That changed their energies by +0.01 eV at +3, −0.01 eV at +2, −0.01 eV at +1, −0.20 eV at 0, −0.18 eV at −1, −0.04 eV at −2 and +0.03 eV at −3. DD-RSH-CAM wasn't run in that cell, and its energies at those charges are given the same changes. A still larger cell might move a level by up to as much again, either way. Any other charge takes the change of the nearest one that was repeated.", "As the Fermi level rises through the gap, the defect's charge goes from +3 to +1, then −1, then −2, then −3. (+3/+1) lies 1.75 eV above the valence-band top and 2.27 eV below the conduction-band bottom. It takes more than one electron at once, but there the charge +2 lies 0.05 eV higher, so near that a negative U isn't shown. (+1/−1) lies 1.78 eV above the valence-band top and 2.24 eV below the conduction-band bottom. It takes more than one electron at once (negative U), and there the charge 0 lies 0.38 eV higher. (−1/−2) lies 3.37 eV above the valence-band top and 0.64 eV below the conduction-band bottom. (−2/−3) lies 3.88 eV above the valence-band top and 0.13 eV below the conduction-band bottom.", "Counting from the valence-band top, the study from r²SCAN's energies, in HSE06's gap of 3.8 eV, has (+3/+2) at 1.67 eV; (+2/+1) at 1.70 eV; (+1/−1) at 1.76 eV; (−1/−2) at 3.31 eV. That puts (+3/+2) 2.12 eV, (+2/+1) 2.09 eV, (+1/−1) 2.03 eV and (−1/−2) 0.49 eV below HSE06's conduction-band bottom.", "At a charge of +3, it has 2 C at 1.87 to 2.01 Å and 8 B at 2.07 to 2.16 Å, and one B atom has moved 0.9 Å away from it. At a charge of +1, it has 7 B at 1.93 to 2.28 Å and 3 C at 2.04 to 2.30 Å, and one C atom has moved 0.8 Å off its site. At a charge of −1, it has 2 C at 1.83 Å and 2 B at 2.13 to 2.20 Å, and one B atom has moved 2.5 Å away from it. At a charge of −2, with one unpaired electron and 44% of the atoms' spin on one C and five B, it has 2 C at 1.83 Å and 2 B at 2.12 Å, and one B atom has moved 2.5 Å off its site. At a charge of −3, it has 2 C at 1.81 to 1.84 Å and 2 B at 2.06 to 2.14 Å, and one B atom has moved 2.5 Å off its site.", "The defect's own relaxation in DD-RSH-CAM gained 0.01 eV at +3, 0.02 eV at +2, 0.01 eV at +1, 0.01 eV at 0, 0.01 eV at −1, 0.01 eV at −2 and 0.01 eV at −3.", "The following capture's numbers are only for information, and aren't settled, since one of its two states isn't counted as stable. At a charge of 0 the defect can capture a hole from the valence-band top, which frees 2.16 eV. An atom moves by 1.5 Å or more, even to the nearest copy of the final structure. Any error in DD-RSH-CAM's gap passes into these energies. So this capture's relaxation may include a step from one well to another, which one pair of parabolas doesn't describe, and no phonon energy, Huang–Rhys factor, barrier or width is given. This capture is at the level (+1/0), 2.16 eV above the valence-band top and 1.86 eV below the conduction-band bottom. That isn't among the levels above, since the state at a charge of 0 misses being stable by 0.38 eV where it comes nearest. In that state, with one unpaired electron and 48% of the atoms' spin on two C, it has 2 C at 1.86 Å and 5 B at 2.09 to 2.20 Å, and one B atom has moved 2.5 Å off its site.", "That near the conduction-band bottom, and at so high a charge, (−2/−3) may not lie in the gap at all, given the error of the correction for the cell's size.", "At a charge of −1 it has pushed one B so far that it may have taken that atom's site, and left that atom as the interstitial. The two may then cost less apart."]}, "run_times": ["HSE06 single point, with a search for lower states, in our DFT code (120 atoms): 14 s on one H200.", "HSE06 relaxation, with a search for lower states, in our DFT code, 8 runs (120 to 121 atoms): 9 to 21 s each on one H200.", "HSE06 band edges of the host in our DFT code (15 atoms): 17 s on 16 vCPUs (AMD EPYC).", "HSE06 relaxation of the host's own cell in our DFT code (15 atoms): 28 s on 8 vCPUs (AMD EPYC).", "HSE06 band edges of the host in our DFT code (15 atoms): 174 s on 8 vCPUs (Intel Xeon).", "DD-RSH-CAM single point, with a search for lower states, in our DFT code (120 atoms): 22 s on one H200.", "DD-RSH-CAM relaxation, with a search for lower states, in our DFT code, 8 runs (120 to 121 atoms): 11 to 34 s each on one H200.", "DD-RSH-CAM band edges of the host in our DFT code (15 atoms): 22 s on 16 vCPUs (AMD EPYC).", "DD-RSH-CAM relaxation of the host's own cell in our DFT code (15 atoms): 44 s on 8 vCPUs (AMD EPYC).", "DD-RSH-CAM band edges of the host in our DFT code (15 atoms): 63 s on 8 vCPUs (AMD EPYC).", "HSE06 relaxation, with a search for lower states, in our DFT code, 5 runs (121 atoms): 13 to 41 s each on one H100.", "HSE06 single point, with a search for lower states, in our DFT code (121 atoms): 14 s on one H100.", "DD-RSH-CAM relaxation, with a search for lower states, in our DFT code, 5 runs (121 atoms): 19 to 47 s each on one H100.", "DD-RSH-CAM single point, with a search for lower states, in our DFT code (121 atoms): 13 s on one H100.", "HSE06 single point of a reference in our DFT code (1 atoms): 7 s on 8 vCPUs (AMD EPYC).", "r²SCAN single point, with a search for lower states, in our DFT code, 6 runs (120 to 121 atoms): 26 to 175 s each on 8 vCPUs (AMD EPYC, AMD EPYC 9755, Intel Xeon).", "r²SCAN single point of a reference in our DFT code (1 atoms): 2 s on 8 vCPUs (AMD EPYC).", "G₀W₀ of the host in our DFT code (15 atoms): 17 s on 16 vCPUs (AMD EPYC).", "G₀W₀ of a doped supercell in our DFT code, 3 runs (121 atoms): 38 to 97 s each on 16 vCPUs (Intel Xeon)."]}